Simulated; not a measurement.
{"formula": "BaAc2NpN5", "space_group": "Immm", "property": "effective masses", "method": {"name": "r²SCAN without spin–orbit coupling or phonons, as the bare bands' conductivity masses, averaged over each edge's carriers at 300 K", "program": "The DFT code and BoltzTraP2 26.3.1"}, "notes": ["A carrier's mass is the harmonic mean over directions.", "The distance to the next band is the least at one k-point, among the states within 0.1 eV of the edge.", "In reality an actinide's 5f bands are much changed by spin–orbit coupling and by correlation, which are left out, so the figures for any edge that is made of them are only a rough guide.", "Coordinates of k are in the reciprocal axes of the conventional cell.", "The remaining notes are on the crystal's structure and ground state.", "With spin–orbit coupling a gap in r²SCAN is usually too narrow, so it needn't be nearer the real one than the gap without."], "caution": "Some of these results are doubtful; see the notes after them.", "structure": {"cell": {"a": 4.232, "b": 6.399, "c": 12.32}, "sites": [["Ba", "2a", 0, 0, 0], ["Ac", "4j", 0.5, 0, 0.2809], ["Np", "2c", 0.5, 0.5, 0], ["N", "2d", 0.5, 0, 0.5], ["N", "8l", 0, 0.2236, 0.3722]], "relaxed_in": "r²SCAN", "starting_structure": "a calculated one from the Alexandria database"}, "values": {"electron_mass_mₑ": 7.5, "electron_masses_by_direction_mₑ": {"along c": 5.5, "along a": 7.2, "along b": 12}, "electron_density_of_states_mass_mₑ": 7.0, "effective_density_of_conduction_states_at_300_K_per_cm3": 4.7e+20, "conduction_bottom_at": "near k = (0.28, 0, 1)", "distance_to_the_next_conduction_band_eV": 0.41, "hole_mass_mₑ": 0.74, "hole_masses_by_direction_mₑ": {"along c": 0.38, "along b": 1.1, "along a": 1.8}, "hole_density_of_states_mass_mₑ": 0.9, "effective_density_of_valence_states_at_300_K_per_cm3": 2.1e+19, "valence_top_at": "zone-boundary point k = (0, 0, 1)", "distance_to_the_next_valence_band_eV": 0.18}, "ground_state": {"method": "r²SCAN", "program": "dft", "energy_above_hull_meV_per_atom": 69, "magnetic_order": "none"}, "notes_on_the_results": {"notes": ["HSE06 puts the valence top at zone-boundary point k = (0.5, 0, 0.5), so the holes' masses may differ from these.", "The gap of these bands, 0.35 eV, is well under HSE06's with spin–orbit coupling, 1.03, so their edges may be other states than the real ones, or have other shapes.", "The remaining notes are on the crystal's structure and ground state.", "In r²SCAN, a gap as narrow as this crystal's is often half the real one, or less.", "Spin–orbit coupling takes the ground state's density of states at the Fermi level from 0.00 to 0.80 per eV per atom."], "on_the_method": {"known_error": "We have no test on bands as narrow as its electrons', whose masses depend strongly on the functional, and whose real carriers often hop as small polarons."}}, "run_times": {"this_property": ["r²SCAN single point with band energies (9 atoms, 135 k-points, bands at 65 k-points): 27 s on 4 vCPUs (Intel Xeon).", "r²SCAN single point with band energies, 4 runs (9 atoms, 135 k-points): from 9 s (bands at 155 k-points) to 19 s (bands at 320 k-points) on 16 vCPUs (Intel Xeon), summing to 51 s.", "BoltzTraP2, band interpolation and Boltzmann transport (9 atoms, 5 bands, 328 irreducible k-points): 5 s on 4 vCPUs (AMD EPYC).", "Together these used 16 vCPU-minutes."]}}